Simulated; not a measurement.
{"formula": "BN", "space_group": "P6_3mc", "property": "point defect", "of": {"defect": "interstitial Li"}, "method": {"name": "HSE06 supercell at one k-point, with the atoms held where r²SCAN left them after a search in PBEsol, and corrected for its size", "program": "VASP 6.6.1, with our DFT code for the band gap and the permittivities, and pydefect 0.10.1 for the correction"}, "notes": ["Charges from +1 to −1 were calculated, in a supercell of 128 atoms whose images lie 9.8 Å apart. There, at one mean-value k-point, away from Γ, VASP relaxed seven defect structures with PBEsol, and then, with r²SCAN, the best at each charge that the defect held. A relaxation stops, often at its first step in the second functional, once it is predicted to gain under 4 meV more in the first or 8 meV in the second, and that gain is counted. One that runs out of steps may have up to 50 meV left. The size correction (after Kumagai and Oba) uses a static permittivity of 6.7 to 7.2 by axis.", "Only its likeliest places were calculated, so a lower one may have been missed. Only the nearest neighbours are listed, so longer bonds may be left out.", "The remaining notes are on the crystal's structure and ground state.", "The gap in r²SCAN is typically 20 to 30% too narrow, by our tests."], "caution": "Some of these results are doubtful; see the notes after them.", "values": {"host_band_gap_eV": 6.53, "stable_charges": [1, 0], "transition_levels": [{"charges": "+1/0", "above_valence_band_eV": 6.41, "below_conduction_band_eV": 0.12, "kind": "shallow donor"}]}, "structure": {"cell": {"a": 2.544, "c": 4.208}, "sites": [["B", "2b", "1/3", "2/3", 0], ["N", "2b", "1/3", "2/3", 0.3746]], "relaxed_in": "r²SCAN", "starting_structure": "a calculated one from the Materials Project"}, "ground_state": {"method": "r²SCAN", "program": "our DFT code", "energy_above_hull_meV_per_atom": 78, "magnetic_order": "none"}, "notes_on_the_results": {"notes": ["VASP then ran HSE06 on two of the defect's structures and on the perfect cell, with the atoms held. Those are the states that were stable in r²SCAN or might become so, and the hybrid hasn't tested any other charge. The valence-band top is the perfect cell's highest level, moved by r²SCAN's step from its k-point to the true top, and the gap of 6.5 eV is HSE06's by our DFT code.", "As the Fermi level rises through the gap, the defect's charge goes from +1 to 0. (+1/0) is shallow: no deeper state of its electron was found, and a hydrogen-like model with a calculated band mass of 0.41 free-electron masses binds it by roughly 0.12 eV. No negative state was found to be stable in the gap.", "Counting from the valence-band top, the study from r²SCAN's energies, in the same gap, has (+1/0) shallow, about 0.12 eV from the conduction-band bottom by a hydrogen-like model.", "At a charge of +1, it has 6 N at 1.71 to 1.97 Å and 6 B at 1.77 to 2.04 Å.", "In HSE06 some of the charge is in a band at a charge of 0, so that state is left out.", "These further numbers aren't settled. A state at a charge of 0 isn't counted, since some of the charge is in a band. If it is counted, then by HSE06's own states, at +1 and 0, (+1/0) lies 0.01 eV inside the conduction band. The energy of so spread an electron depends on the cell. At its one k-point, the perfect crystal's lowest empty level lies 0.54 eV above the conduction-band bottom, and the electron gains up to 0.17 eV by exchange with itself.", "A shallow level's depth isn't the hybrid's own, since the model takes its mass and permittivity from the study in r²SCAN. HSE06 often makes so wide a gap too narrow, by a few tenths of an eV or, in the widest, by over 2 eV, so levels may lie further from one edge or both than is given, and one just inside the true gap may be missed.", "The remaining notes are on the crystal's structure and ground state.", "The crystal lies 78 meV per atom above another structure of this formula, a measured one (COD 9008997) in space group P6_3/mmc, whose strongest bonds, judged by their lengths, form layers."], "on_the_method": {"known_error": "This sort of defect wasn't checked systematically, but donors' levels deeper than 0.1 eV were 0.3 eV from measured ones on average, and anion vacancies' 0.5 eV."}}, "run_times": {"this_property": ["Our DFT code, r²SCAN single point (4 atoms, 486 k-points): 4 s on 4 vCPUs (AMD EPYC).", "Our DFT code, HSE06 single point with band energies, 2 runs (4 atoms, 320 k-points, bands at 1 k-point): 5 to 6 s each on 16 vCPUs (AMD EPYC).", "Our DFT code, r²SCAN single point with band energies (4 atoms, 1,008 k-points, bands at 4 k-points): 5 s on 4 vCPUs (AMD EPYC).", "Our DFT code, r²SCAN DFPT Γ-point phonons, permittivity and Born charges with their ground state (4 atoms, 486 k-points, further k-points of its own for the field's response): 9 s on 4 vCPUs (AMD EPYC).", "pydefect, finite-size charge corrections, 8 runs: 2 to 3 s each on 4 vCPUs (AMD EPYC), summing to 17 s.", "Its runs, timed or not, include those on the perfect crystal, and the semilocal search for the defect's structures."]}}